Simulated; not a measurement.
{"formula": "KF", "space_group": "Fm-3m", "property": "the optical frequencies, with the atoms that move in each", "method": {"name": "lattice dynamics at Γ, starting from the crystal as relaxed in vdW-DF-cx", "program": "VASP 6.6.1", "run_in": "vdW-DF-cx", "as_run": ["VASP calculated the vibrations at Γ from displacements in vdW-DF-cx, for the relaxed crystal."], "in_general": "The harmonic frequencies at the zone centre of the primitive cell are calculated in the ground state's own method and magnetic order, for a metal or an insulator. They leave out the longitudinal shift, anharmonicity and the rest of the zone, so they can't show that a crystal is stable. Against 15 or more crystals' measurements, r²SCAN's and HSE06's highest frequency was typically 2 or 3% off, more if soft. Our DFT code gives the force constants, or VASP the forces on displaced atoms, from which our own scripts take them. The scripts impose the crystal's symmetry and the acoustic sum rule, and find the modes."}, "notes": ["VASP calculated the vibrations at Γ from displacements in vdW-DF-cx, for the relaxed crystal."], "values": {"lowest_optical_vibration_at_Γ_in_cm⁻¹": 180, "highest_vibration_at_Γ_without_the_longitudinal_shift_in_cm⁻¹": 180}, "structure": {"cell": {"a": 5.352}, "sites": [["K", "4a", 0, 0, 0], ["F", "4b", 0.5, 0.5, 0.5]], "relaxed_in": "vdW-DF-cx", "starting_structure": "a measured one from the Crystallography Open Database"}, "notes_on_the_results": {"notes": ["Optical vibrations at Γ in cm⁻¹: 180 (×3). Its kinetic energy is 67% F and 33% K. In a polar crystal these are the transverse frequencies.", "Each element's frequency in cm⁻¹, if one of its atoms moved in every primitive cell, all in step, with the other atoms held, as a root mean square over sites and directions: K 103 and F 147. That leaves out the forces between an atom and its own copies, the nearest 3.8 Å away, so an atom that moved alone could be far faster. The root mean square of all the frequencies at Γ, with the three acoustic ones as zero, is 127 cm⁻¹."]}, "run_times": {"this_calculation": ["VASP, vdW-DF-cx forces in one displaced cell for Γ phonons, 2 runs (2 atoms, 6×6×6 k-mesh): 14 to 16 s each on 16 vCPUs (AMD EPYC)."]}}